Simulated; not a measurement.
{"formula": "MnF2", "space_group": "P4_2/mnm", "property": "the formation energy and the cohesive energy", "method": {"name": "the RPA on formation and cohesion, starting from the crystal as relaxed in r²SCAN+U (U = 1.7 eV on Mn)", "program": "VASP 6.6.1", "as_run": ["VASP calculated the energy by the RPA, with exact exchange, on r²SCAN's orbitals, for the structure that r²SCAN+U relaxed, and moved no atom."], "by_quantity": ["formation energy: RPA; from α-Mn and F₂ molecules", "cohesive energy: RPA"], "in_general": "Exact exchange plus correlation in the random-phase approximation (RPA), on r²SCAN's orbitals, for the relaxed crystal, its elements and most free atoms, without vibrations. It takes metals and magnets. In our tests it missed 41 measured formation enthalpies by 0.05 eV per atom on average, and r²SCAN by 0.07. Twelve light insulators' cohesive energies were 0.1 to 0.4 eV per atom below the measurements in Goldzak et al. (2022). VASP gives the exchange and correlation energies. In a second check, our DFT code repeats them for the crystal and most elements, but no free atom. Our own scripts combine and extrapolate runs with several cutoffs, k-meshes, boxes and frozen cores.", "caveats": ["In our tests on six magnetic compounds with O, S or F and no f element, VASP's RPA missed the measured formation enthalpies by 0.05 eV per atom on average (r²SCAN by 0.08), and bound NiO 0.12 too weakly.", "The error is judged from the changes with the k-mesh and from tests against a second program. The cohesive energy's error also has an allowance for the free atoms, which is largest, and partly a guess, for an open d shell. Both errors leave out the RPA's own error.", "The RPA's orbitals, r²SCAN's and not PBEsol's, were chosen here partly because they matched measured energies and volumes slightly better, in tests that may have included this crystal."]}, "notes": ["VASP calculated the energy by the RPA, with exact exchange, on r²SCAN's orbitals, for the structure that r²SCAN+U relaxed, and moved no atom.", "In our tests on six magnetic compounds with O, S or F and no f element, VASP's RPA missed the measured formation enthalpies by 0.05 eV per atom on average (r²SCAN by 0.08), and bound NiO 0.12 too weakly. Our DFT code's RPA bound NiO and MnO 0.03 and 0.09 more weakly than VASP's did, so a formation energy's error allows 0.03 eV for each μB.", "The error is judged from the changes with the k-mesh and from tests against a second program. The cohesive energy's error also has an allowance for the free atoms, which is largest, and partly a guess, for an open d shell. Both errors leave out the RPA's own error. The calculations went as far as 72 k-points for MnF₂."], "values": {"formation_energy_by_the_RPA_in_eV_per_atom": "-2.91 (from α-Mn and F₂ molecules)", "cohesive_energy_by_the_RPA_in_eV_per_atom": 4.21}, "structure": {"cell": {"a": 4.887, "c": 3.319}, "sites": [["Mn", "2a", 0, 0, 0], ["F", "4f", 0.3051, 0.3051, 0]], "relaxed_in": "r²SCAN+U (U = 1.7 eV on Mn)", "starting_structure": "a measured one from the Crystallography Open Database"}, "notes_on_the_results": {"notes": ["Formation energy by the RPA: −2.91 ± 0.06 eV per atom, from α-Mn (space group I-43m) and F₂ molecules, whose energies were found beforehand. That form of Mn is over our size limit for this set-up of the RPA, so its energy is taken as that of antiferromagnetic γ-Mn (space group I4/mmm), less the 64 meV per atom by which PBE puts that above it. r²SCAN makes the moments of metallic Mn too large, so the magnetic part of its energy is the RPA's on PBEsol's orbitals, which in VASP lowers the metal's energy by 0.03 eV for each Mn atom. Solid Mn is as PBE relaxed it.", "r²SCAN+U itself gives a formation energy of −2.953 eV per atom, from Mn's fitted energy and F₂'s fitted energy.", "Cohesive energy by the RPA: 4.21 ± 0.08 eV per atom, from free atoms, without zero-point motion. For comparison, it gives 2.46 for α-Mn and 0.72 for F₂ molecules, in eV per atom.", "On the same structure as the RPA, exact exchange alone gives 3.1 eV per atom.", "MnF₂ was run with spin, in the magnetic order that it was relaxed in, and r²SCAN's orbitals give it up to 4.5 μB on an atom."], "on_the_method": {"uncertainty_of_the_calculation": {"formation energy": "0.06 eV per atom", "cohesive energy": "0.08 eV per atom"}}}, "run_times": {"this_calculation": ["Choice of k-meshes: 1 s on 4 vCPUs (AMD EPYC).", "VASP, r²SCAN ground state, 2 runs (6 atoms, spin-polarised): 21 s (12 k-points) and 2.5 min (432 k-points) on 16 vCPUs (AMD EPYC).", "VASP, RPA@r²SCAN total energy with its ground state (6 atoms, 12 k-points, 540 eV cutoff, all bands, 360 eV response cutoff, spin-polarised): 18 min on 32 vCPUs (AMD EPYC).", "VASP, RPA@r²SCAN total energy at reduced cutoffs with its ground state (6 atoms, 12 k-points, 400 eV cutoff, bands to 220 eV, 150 eV response cutoff, spin-polarised): 2.8 min on 16 vCPUs (Intel Xeon).", "VASP, RPA@r²SCAN total energy at reduced cutoffs with its ground state, 2 runs (6 atoms, 400 eV cutoff, bands to 220 eV, 150 eV response cutoff, spin-polarised): 6.0 min (36 k-points) and 16 min (72 k-points) on 32 vCPUs (AMD EPYC).", "Together these used 23 vCPU-hours."]}}